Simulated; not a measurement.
{"formula": "Sr3P2O2S6", "space_group": "P-3m1", "property": "elastic stiffness", "method": {"name": "r²SCAN, from the stresses under strains of about 1% with the atoms relaxed, at 0 K", "program": "dft", "known_error": "In our tests of r²SCAN on semiconductors and insulators without moments, the bulk modulus was typically 6% from the measured one (167 crystals), and the shear modulus 4%, mostly too high (57)."}, "notes": ["The constants are the independent ones, in Voigt's notation, with x along a and y in the plane of a and b.", "The first three moduli are a polycrystal's, as Hill's means of Reuss's and Voigt's bounds, and they give the sound speeds and the Debye temperature. The hydrostatic bulk modulus is a single crystal's, in the limit of zero pressure. The minimum conductivity is Cahill's estimate of what vibrations alone would carry in the same solid fully disordered, at high temperature, and isn't the crystal's.", "An elastically stable crystal can still have unstable vibrations.", "The remaining notes are on the crystal's structure and ground state.", "The gap in r²SCAN is typically 20 to 30% too narrow, by our tests."], "caution": "Some of these results are doubtful; see the notes after them.", "structure": {"cell": {"a": 6.761, "c": 7.428}, "sites": [["Sr", "1a", 0, 0, 0], ["Sr", "2d", "1/3", "2/3", 0.3471], ["P", "2d", "1/3", "2/3", 0.8215], ["O", "2d", "1/3", "2/3", 0.0251], ["S", "6i", 0.1741, 0.8259, 0.7077]], "relaxed_in": "r²SCAN", "starting_structure": "a calculated one, made by putting other elements into a structure from the Materials Project or the Crystallography Open Database and relaxing it with the learned potential PET-OMat"}, "values": {"bulk_modulus_GPa": 39.5, "shear_modulus_GPa": 13.3, "young_modulus_GPa": 35.8, "poisson_ratio": 0.35, "elastically_stable": true, "elastic_constants_GPa": {"C11": 49.3, "C12": 30.0, "C13": 25.7, "C33": 111, "C44": 12.5, "C14": -3.8}, "density_g_per_cm3": 3.1, "hydrostatic_bulk_modulus_GPa": 37.7, "bulk_modulus_bounds_GPa": [37.7, 41.3], "shear_modulus_bounds_GPa": [11.1, 15.4], "universal_anisotropy_index": 2.1, "bulk_over_shear_modulus": 2.98, "young_moduli_along_x_y_z_GPa": [27.1, 27.1, 93.9], "linear_compressibilities_along_x_y_z_per_TPa": [11.4, 11.4, 3.75], "longitudinal_sound_speed_km_per_s": 4.29, "transverse_sound_speed_km_per_s": 2.07, "mean_sound_speed_km_per_s": 2.33, "debye_temperature_K": 245, "minimum_lattice_thermal_conductivity_W_per_m_K": 0.59}, "ground_state": {"method": "r²SCAN", "program": "dft", "energy_above_hull_meV_per_atom": 53, "magnetic_order": "none"}, "notes_on_the_results": {"notes": ["The crystal is so anisotropic that its polycrystal's shear modulus, and what follows from that, is only a rough guide."]}, "run_times": {"this_property": ["r²SCAN relaxation in a fixed cell for the elastic constants, 5 runs (13 atoms, 100 k-points): from 7 s (3 steps) to 19 s (6 steps) on 16 vCPUs (AMD EPYC), summing to 75 s."]}}